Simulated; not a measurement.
{"material": "amorphous Hf₆₃Zn₃₇ oxide", "family": "optical oxide films and glasses", "design": {"base": "Hf", "second": "Zn", "second_percent": 37, "third": null, "third_percent": 0, "fourth": null, "fourth_percent": 0}, "nominal_atomic_percent": {"Hf": 23.95, "O": 61.98, "Zn": 14.07}, "method": "One cell of this glass, which learned potentials quenched from the melt and DFT then relaxed. One cell's values scatter about the glass's. Springs kept the hot anions from pairing. So fast a quench leaves more disorder than a real glass has, and the composition may really crystallise or unmix. VASP then calculated the cells in r²SCAN+rVV10 at one k-point, without spin. A cell counts as relaxed if no force is over 0.15 eV/Å. A learned potential proposes how the ions follow a strain or a field, and directions in which it slides are pinned. That can leave one cell's modulus a fifth too high. The moduli are Voigt's averages, an upper bound. Neighbours are counted within 1.32 times the cation's usual distance to its three nearest anions, and their means are over the cations. The mean bond length averages each kind of bond's median. The formation energy is from the elements' crystals and molecules, whose runs had their own cutoff and k-meshes, with no correction. The electrons' responses are plain r²SCAN's. The spectrum is of independent electrons on a finer mesh, with the empty bands raised by HSE06's shift. Tauc's line is fitted where α is 30,000 to 200,000 per cm, and no gap is given where it ends well below the cells' lowest transitions. The index is at 633 nm, from ε∞ in a finite field, with that spectrum's dispersion.", "check_against_measurements": {"summary": "Against measurements on dense films and bulk glasses of oxides and oxynitrides, this method's mean error, and its root-mean-square error in a change, were: density 1% low and 5% (45 cases); Young's modulus 18% low and 21% (29 cases); index 1% high and 3% (34 cases); dielectric constant κ 3% low and 37% (76 cases); Tauc gap 13% low and 23% (31 cases, and 1 with no value). Over amorphous materials of all sorts, they were 1% high and 2% for 50 bond lengths, and 1% high and 13% for 53 coordination numbers. No formation energy or thermal conductivity was compared.", "properties": {"density": {"bar": "met", "least_change_taken_as_resolved": "12%"}, "Young's modulus": {"bar": "missed, with an error in a change of 21% (23% among films), against a bar of 11% and 64% for predicting no change", "least_change_taken_as_resolved": "26%"}, "refractive index": {"bar": "missed, with an error in a change of 4.1% among films, against a bar of 3.5% and 19% for predicting no change", "least_change_taken_as_resolved": "7%"}, "dielectric constant κ": {"bar": "missed, with an error in a change of 37% (45% among films), against a bar of 15% and 90% for predicting no change", "least_change_taken_as_resolved": "57%"}, "Tauc gap": {"bar": "missed, with an error in a change of 23%, against a bar of 9% and 39% for predicting no change", "least_change_taken_as_resolved": "26%"}, "mean bond length": {"bar": "missed, with an error in a change of 2.7% among films, against a bar of 2% and 22% for predicting no change", "least_change_taken_as_resolved": "4%"}, "mean coordination number": {"bar": "missed, with an error in a change of 13% (15% among films), against a bar of 10% and 69% for predicting no change", "least_change_taken_as_resolved": "17%"}}}, "atoms_in_the_cell": {"Hf": 24, "O": 62, "Zn": 14}, "density_g_per_cm3": 7.988, "youngs_modulus_gpa": 116.194, "mean_coordination": 5.526, "mean_bond_length_angstrom": 2.06, "formation_energy_ev_per_atom": -3.089, "static_dielectric_constant": 15.297, "refractive_index": 2.011, "tauc_gap_ev": 4.753, "bulk_modulus_gpa": 103.136, "shear_modulus_gpa": 44.273, "electronic_dielectric_constant": 3.926, "hse06_gap_between_levels_at_gamma_ev": 4.714, "failures": [], "structure_from_the_learned_potential": {"cubic_cell_side_angstrom": 10.902, "positions_angstrom": {"Hf": [[9.123, 6.046, 9.608], [5.822, 5.912, 9.187], [6.795, 0.15, 6.044], [3.292, 2.844, 9.363], [0.991, 3.143, 3.822], [7.354, 8.962, 8.503], [4.455, 7.062, 6.352], [9.035, 2.844, 1.15], [1.844, 8.886, 5.961], [8.884, 6.166, 3.656], [9.826, 0.741, 9.769], [2.981, 8.696, 2.685], [2.992, 5.553, 3.589], [6.625, 8.574, 3.763], [3.288, 5.664, 0.331], [3.631, 4.135, 6.294], [0.739, 1.74, 6.866], [0.525, 10.73, 3.763], [8.728, 2.706, 4.513], [4.485, 0.239, 0.119], [9.532, 8.076, 6.201], [6.526, 2.978, 10.265], [0.599, 5.314, 6.433], [6.415, 7.944, 0.873]], "O": [[4.815, 0.487, 5.871], [0.564, 7.566, 7.064], [5.704, 8.284, 5.435], [4.71, 4.339, 10.061], [4.537, 5.542, 4.894], [7.64, 9.293, 1.866], [1.492, 10.632, 6.917], [2.87, 7.514, 4.51], [3.162, 9.969, 1.122], [6.188, 1.113, 0.802], [7.104, 3.767, 1.074], [9.717, 0.708, 4.225], [7.339, 4.675, 9.216], [7.467, 7.226, 10.181], [1.449, 1.397, 4.899], [9.807, 6.126, 5.516], [10.043, 1.268, 7.879], [8.67, 7.379, 7.933], [2.107, 4.342, 10.194], [4.288, 1.245, 2.856], [10.171, 6.467, 2.351], [2.761, 7.087, 9.841], [8.212, 9.579, 6.678], [7.064, 6.741, 2.563], [6.849, 10.557, 4.031], [8.511, 10.072, 9.691], [4.103, 2.663, 7.491], [1.684, 3.59, 6.844], [5.071, 1.714, 9.557], [6.282, 10.568, 7.944], [3.136, 1.844, 0.263], [1.735, 1.793, 8.666], [0.825, 9.194, 2.26], [3.288, 8.458, 7.226], [5.795, 9.477, 10.619], [5.044, 6.669, 0.079], [5.621, 7.734, 8.23], [5.001, 8.455, 2.476], [2.582, 6.807, 1.911], [0.507, 10.419, 10.151], [2.495, 10.007, 4.234], [8.421, 7.974, 4.465], [9.515, 4.632, 0.06], [3.652, 10.43, 9.23], [8.25, 2.128, 10.079], [10.136, 3.284, 2.822], [1.173, 5.109, 4.407], [7.518, 1.933, 5.85], [2.014, 3.954, 2.149], [9.267, 0.691, 1.053], [7.855, 1.977, 2.829], [10.587, 7.258, 10.315], [3.156, 3.429, 4.421], [10.773, 2.381, 10.771], [10.496, 3.205, 5.52], [4.998, 5.367, 7.429], [7.81, 4.452, 3.94], [10.899, 9.157, 5.063], [2.565, 5.87, 6.668], [4.437, 4.819, 2.114], [10.63, 5.211, 8.342], [1.117, 1.164, 2.351]], "Zn": [[3.806, 2.977, 2.367], [3.488, 0.881, 4.59], [0.202, 4.033, 9.823], [1.309, 10.639, 0.921], [8.577, 0.012, 2.795], [1.063, 7.161, 8.949], [3.942, 8.51, 9.135], [1.807, 10.687, 8.825], [6.136, 1.227, 2.816], [6.365, 4.85, 2.529], [1.43, 2.515, 0.936], [0.02, 7.719, 1.231], [7.548, 10.68, 0.369], [4.574, 0.644, 7.799]]}}, "structure_relaxed_by_dft": {"cubic_cell_side_angstrom": 10.878, "positions_angstrom": {"Hf": [[9.087, 6.014, 9.557], [5.799, 5.884, 9.174], [6.789, 0.136, 6.039], [3.281, 2.829, 9.335], [0.985, 3.134, 3.802], [7.333, 8.929, 8.488], [4.455, 7.046, 6.354], [9.014, 2.841, 1.154], [1.845, 8.844, 5.931], [8.873, 6.151, 3.636], [9.806, 0.73, 9.746], [2.969, 8.688, 2.67], [2.982, 5.56, 3.583], [6.609, 8.554, 3.75], [3.271, 5.627, 0.349], [3.633, 4.122, 6.268], [0.742, 1.729, 6.855], [0.528, 10.712, 3.758], [8.71, 2.708, 4.53], [4.488, 0.233, 0.115], [9.508, 8.052, 6.176], [6.509, 2.959, 10.239], [0.601, 5.302, 6.416], [6.399, 7.91, 0.872]], "O": [[4.809, 0.465, 5.84], [0.553, 7.543, 7.05], [5.697, 8.286, 5.436], [4.693, 4.318, 10.048], [4.547, 5.538, 4.878], [7.63, 9.26, 1.861], [1.495, 10.606, 6.888], [2.866, 7.513, 4.501], [3.152, 9.951, 1.106], [6.182, 1.121, 0.802], [7.087, 3.757, 1.072], [9.709, 0.74, 4.228], [7.324, 4.652, 9.19], [7.434, 7.195, 10.143], [1.459, 1.399, 4.896], [9.798, 6.106, 5.484], [10.011, 1.244, 7.846], [8.636, 7.338, 7.898], [2.089, 4.32, 10.169], [4.277, 1.227, 2.841], [10.175, 6.481, 2.342], [2.749, 7.049, 9.825], [8.191, 9.547, 6.662], [7.053, 6.73, 2.552], [6.859, 10.535, 4.027], [8.501, 10.038, 9.665], [4.092, 2.639, 7.463], [1.699, 3.587, 6.847], [5.057, 1.699, 9.531], [6.263, 10.531, 7.935], [3.14, 1.847, 0.272], [1.719, 1.772, 8.659], [0.822, 9.206, 2.256], [3.275, 8.443, 7.219], [5.786, 9.449, 10.587], [5.02, 6.65, 0.086], [5.599, 7.703, 8.21], [4.985, 8.442, 2.468], [2.583, 6.808, 1.911], [0.5, 10.376, 10.143], [2.485, 9.991, 4.222], [8.402, 7.947, 4.45], [9.489, 4.616, 0.061], [3.637, 10.409, 9.216], [8.239, 2.111, 10.061], [10.102, 3.316, 2.825], [1.179, 5.095, 4.4], [7.501, 1.933, 5.862], [2.021, 3.991, 2.132], [9.262, 0.681, 1.056], [7.851, 1.98, 2.837], [10.525, 7.257, 10.271], [3.156, 3.419, 4.39], [10.745, 2.363, 10.752], [10.493, 3.195, 5.514], [4.976, 5.338, 7.418], [7.779, 4.445, 3.959], [10.87, 9.152, 5.054], [2.569, 5.87, 6.619], [4.43, 4.819, 2.114], [10.581, 5.177, 8.3], [1.119, 1.219, 2.368]], "Zn": [[3.8, 2.967, 2.363], [3.468, 0.897, 4.584], [0.184, 4.018, 9.791], [1.316, 10.68, 0.928], [8.565, 0.003, 2.801], [1.053, 7.176, 8.943], [3.93, 8.488, 9.131], [1.788, 10.629, 8.798], [6.127, 1.244, 2.823], [6.349, 4.824, 2.561], [1.437, 2.552, 0.917], [0.001, 7.748, 1.201], [7.542, 10.652, 0.376], [4.545, 0.619, 7.765]]}}, "run_times": ["melt and quench on the learned potential PET-MAD-S 1.6 (with VASP's single points, to correct its pressure), 6 runs (100 atoms): 5,203 to 7,448 s each on 4 vCPUs (AMD EPYC, Intel Xeon).", "r²SCAN+rVV10 relaxation in VASP, 6 runs (100 atoms): 649 to 3,027 s each on 16 vCPUs (AMD EPYC, Intel Xeon).", "r²SCAN response to a field in VASP, 4 runs (100 atoms): 1,301 to 2,382 s each on 16 vCPUs (AMD EPYC, Intel Xeon).", "r²SCAN+rVV10 force constants in VASP, 4 runs (100 atoms): 1,797 to 2,165 s each on 16 vCPUs (AMD EPYC, Intel Xeon).", "r²SCAN+rVV10 elastic constants in VASP, 5 runs (100 atoms): 2,096 to 8,221 s each on 16 vCPUs (AMD EPYC, Intel Xeon).", "HSE06 levels in VASP, 4 runs (100 atoms): 241 to 353 s each on 16 vCPUs (AMD EPYC, Intel Xeon).", "r²SCAN optical spectrum in VASP, 4 runs (100 atoms): 701 to 917 s each on 16 vCPUs (AMD EPYC, Intel Xeon).", "r²SCAN+rVV10 elastic constants in VASP, with no result: 2,331 s on 16 vCPUs (Intel Xeon)."]}